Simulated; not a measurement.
{"formula": "AgGa5Se4S4", "space_group": "P-42m", "property": "orbital make-up of the electronic states", "method": {"name": "r²SCAN, with Löwdin's projections of the states", "program": "our DFT code", "known_error": "In our tests on 61 crystals, our DFT code and VASP agreed within 0.05 eV on a centre and 1 point on a share nine times in ten, but another choice of orbitals often changes a share by 10 to 60% of itself, and typically moves a centre by 0.1 eV, or by 0.3 for an early metal's d and 0.7 for a metal's p."}, "notes": ["Our DFT code projects the states on free atoms' orbitals, made orthogonal by Löwdin's method, and our own script averages over energy, so counts and shares are approximate.", "A shell's centre is the mean energy of the middle 80% of its filled states, over all its element's atoms, and its marks are the means around their 10% and 90% points. Its count includes its share of the bonds, so a formally empty shell has one too.", "The shares of the highest filled and the lowest empty state are means over any states that are degenerate with them. Those within 0.3 eV can differ, since a flatter band nearby can outweigh that state.", "The rest of the states lies in shells that aren't named, such as most elements' outer s, or in no orbital, as between the atoms. Most metals' empty p shells aren't projected on, so their neighbours' counts and shares take in part of that weight.", "These states are calculated without spin–orbit coupling, which would split Se 4p.", "The remaining notes are on the crystal's structure and ground state.", "r²SCAN puts Cu's and Ag's filled d levels too high, so such a compound's gap is typically 0.6 to 1.1 eV too narrow, and can close."], "structure": {"cell": {"a": 5.365, "c": 11.431}, "sites": [["Ag", "1a", 0, 0, 0], ["Ga", "1b", 0.5, 0.5, 0.5], ["Ga", "4m", 0, 0.5, 0.2694], ["Se", "4n", 0.2672, 0.2672, 0.146], ["S", "4n", 0.243, 0.243, 0.606]], "relaxed_in": "r²SCAN", "starting_structure": "a calculated one, made by putting other elements into a structure from the Materials Project or the Crystallography Open Database and relaxing it with the learned potential PET-OMat"}, "values": {"filled_shells": {"Ag 4d": {"electrons_per_atom": 9.8, "centre_eV": -3.4, "lower_mark_eV": -4.4, "upper_mark_eV": -1.6}, "Ga 4s": {"electrons_per_atom": 1.0, "centre_eV": -8.22, "lower_mark_eV": -14.3, "upper_mark_eV": -5.0}, "Ga 4p": {"electrons_per_atom": 1.7, "centre_eV": null, "lower_mark_eV": null, "upper_mark_eV": -2.5}, "Se 4p": {"electrons_per_atom": 4.5, "centre_eV": -2.93, "lower_mark_eV": -5.8, "upper_mark_eV": -0.8}, "S 3p": {"electrons_per_atom": 4.5, "centre_eV": -4.06, "lower_mark_eV": -7.2, "upper_mark_eV": -2.0}}, "shares_within_0.3_eV_of_the_valence_band_top_percent": {"Se 4p": 81, "Ag 4d": 11, "S 3p": 3, "Ga 4p": 2, "Ga 4s": 1, "the rest": 3}, "shares_within_0.3_eV_of_the_conduction_band_bottom_percent": {"Ga 4s": 39, "Se 4p": 20, "S 3p": 9, "Ga 4p": 3, "Ag 4d": 1, "the rest": 27}, "shares_of_the_highest_filled_state_percent": {"Se 4p": 85, "Ag 4d": 11, "Ga 4s": 1, "S 3p": 1, "Ga 4p": 1, "the rest": 2}, "shares_of_the_lowest_empty_state_percent": {"Ga 4s": 41, "Se 4p": 19, "S 3p": 7, "Ga 4p": 2, "Ag 4d": 1, "the rest": 30}}, "ground_state": {"method": "r²SCAN", "program": "our DFT code", "energy_above_hull_meV_per_atom": 13, "magnetic_order": "none"}, "notes_on_the_results": {"notes": ["Part of Ga 4p lies far down, among the s bands, which pull its lower mark down to −14.0 eV, and can pull its centre too, which comes out at −6.73 eV, so neither is given as a value.", "Energies are from the valence-band top, and states are counted down to −12 eV, or −17 for Ga 4s, Ga 4p, Se 4p and S 3p. A shell may have gaps between its marks, so its centre is a mean and needn't be a level. Weight in a distant band can pull a mark far out, and the centre too."]}, "run_times": {"this_property": ["Our DFT code, r²SCAN single point with density of states (14 atoms, 108 k-points, 605-point k-mesh for the density of states): 36 s on 16 vCPUs (AMD EPYC)."]}}